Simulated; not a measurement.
{"formula": "KOH·H2O", "space_group": "P2_1/c", "property": "lattice thermal conductivity", "of": {"temperature_K": 600}, "method": {"name": "the phonons' Boltzmann equation with three-phonon, four-phonon and isotope scattering, and wave-like tunnelling between branches, on forces from r²SCAN", "program": "The DFT code, phono3py 4.13 and FourPhonon 1.3, with our own scripts for the force constants", "known_error": "In our tests near 300 K, some in PBEsol, crystals that were too anharmonic for this method or had imaginary modes came out at 0.3 to 4 times the measured value."}, "notes": ["The crystal is taken as perfectly ordered, and any mixing of its elements on one kind of site, as in a solid solution, would usually lower the conductivity, and greatly if their masses differ widely.", "An element's sites are numbered in the order in which the structure lists them.", "Wavevectors q are in the reciprocal axes of the conventional cell.", "The remaining notes are on the crystal's structure and ground state.", "The gap in r²SCAN is typically 20 to 30% too narrow, by our tests."], "caution": "Some of these results are doubtful; see the notes after them.", "structure": {"cell": {"a": 5.817, "b": 5.734, "c": 7.827, "beta": 109.53}, "sites": [["K", "4e", 0.2031, 0.2448, 0.4248], ["O", "4e", 0.1552, 0.7438, 0.4142], ["O", "4e", 0.4448, 0.6368, 0.7372], ["H", "4e", 0.269, 0.701, 0.5399], ["H", "4e", 0.2685, 0.7089, 0.8462], ["H", "4e", 0.488, 0.0271, 0.2469]], "relaxed_in": "r²SCAN", "starting_structure": "a calculated one from the Materials Project"}, "values": {"conductivity_W_per_m_K": null}, "ground_state": {"method": "r²SCAN", "program": "dft", "energy_above_hull_meV_per_atom": 0, "magnetic_order": "none"}, "notes_on_the_results": {"notes": ["The conductivity isn't settled, since in displacements as large as thermal motion's at 600 K the cubic forces are 35.3% of the harmonic ones, and we trust force constants of the lattice at rest only up to 30%. The fitted force constants give no imaginary phonon.", "Its phonons' widths are on average 35.7% of their frequencies, counting none as over 100%, where we trust this perturbation theory only up to 8%. Without four-phonon scattering, whose calculated rates are unsure once they are so high, the mean width would be 8.0%. The solution itself came to 2.65 W/(m K), as a mean over directions. That and the figures below may be far off, and count as no values. In our tests, crystals that were too anharmonic mostly came out at 0.4 to 0.9 times their measured conductivities, but CuI at 4 times. The force constants were fitted to the forces in 70 randomly displaced supercells, with Born charges found by perturbation theory with r²SCAN.", "By direction, the solution came to 2.12 W/(m K) along a, 3.15 along b and 2.67 along c.", "The heat capacity is 2.83 MJ/(m³ K). In displacements as large as classical thermal motion's, the cubic forces are 35% of the harmonic ones. The strongest bonds set that figure, which says little of a loosely held atom. Over all the modes, most of which carry little heat, the phonons' widths are on average 35.7% of their frequencies, and would be 8.0% without four-phonon scattering. Four-phonon collisions make 42% of the scattering of those that carry the heat.", "Half of the heat is carried by phonons below 52 cm⁻¹, and nine tenths below 160, in a spectrum that reaches 3679 and whose widest gap runs from 1731 to 2627. Half is carried by free paths of over 2.2 nm, in modes that hold 1.3% of the heat capacity. Half is carried by phonons that are faster than 2.2 km/s, and half by those that live longer than 0.79 ps. These medians follow whichever modes still carry the heat, so more scattering can raise them.", "By frequency, in steps of 50 cm⁻¹ from zero, the shares of the heat are 46, 35, 8, 2, 2, 1 and 3%, with 3% above 350. By branch, counted from the lowest at each wavevector, the first 6 carry 29, 24, 17, 3, 3 and 2%, and the other 66 together 22%.", "These are the 8 modes with the largest shares of the heat on this mesh of 245 wavevectors, each with its number of equivalent wavevectors, its frequency, speed and lifetime, and their joint share: branch 2 at q = (0, 1/7, 0), ×2, 18 cm⁻¹, 2.1 km/s, 12 ps, 3.4%; branch 2 at q = (1/7, 0, −1/5), ×2, 23 cm⁻¹, 3.0 km/s, 4.3 ps, 2.5%; branch 1 at q = (1/7, 0, 0), ×2, 18 cm⁻¹, 2.1 km/s, 9.0 ps, 2.4%; branch 3 at q = (1/7, 0, 0), ×2, 39 cm⁻¹, 4.3 km/s, 2.1 ps, 2.4%; branch 1 at q = (0, 1/7, 0), ×2, 14 cm⁻¹, 1.8 km/s, 12 ps, 2.1%; branch 3 at q = (0, 0, 1/5), ×2, 45 cm⁻¹, 4.4 km/s, 1.5 ps, 1.9%; branch 3 at q = (1/7, 1/7, 0), ×4, 50 cm⁻¹, 3.9 km/s, 1.1 ps, 1.8%; branch 2 at q = (0, 0, 1/5), ×2, 25 cm⁻¹, 4.1 km/s, 1.6 ps, 1.8%. The modes nearest Γ also stand for the longer waves that the mesh misses, so their shares, and those of the lowest frequencies, depend on the mesh. The four-phonon rates are sampled at random, so the lifetime and share of a mode that is scattered mostly that way can be far off.", "It would be 18% higher without four-phonon scattering, the same with one isotope of each element, and the same by relaxation times. Tunnelling between modes gives 85% of it, or 2.2 W/(m K), which is left out of the shares of the heat above. Our own correction for the longest sound waves, which phono3py's mesh samples poorly, gives 2% of the conductivity. In grains of 100 nm, whose walls scatter every phonon, it is 2.63 W/(m K), or 99% as much. That includes 2.2 W/(m K) of tunnelling, which was calculated again with the walls' scattering added to the modes' widths. Of the heat in those grains, tunnelling aside, half is carried below 54 cm⁻¹ and nine tenths below 171, and the lowest three branches carry 69%. With tunnelling, the conductivity within such a grain is 2.10 W/(m K) along a, 3.12 along b and 2.65 along c. Tunnelling isn't calculated again for the mean values without four-phonon scattering and with one isotope of each element, but is held at 2.2 W/(m K).", "By the fitted force constants, the lowest optical mode at Γ is 62 cm⁻¹, with 56% of its kinetic energy on K and 41% on O (23% on O1 and 18% on O2); and the lowest mode of the waves that double the cell, at q = (0, 0, 1/2), is 40 cm⁻¹, moving the atoms mostly along b, with 54% of its kinetic energy on K and 42% on O (23% on O1 and 20% on O2). Under 40 cm⁻¹ the fit can be off by tens of cm⁻¹, and can hide a weak instability. A mode can be low because its atoms are heavy, so these shares needn't show which atom is held most loosely.", "At 600 K its phonons are strongly damped. Heat then also shifts their frequencies, which is left out, and can change the value by a third or more. The widths and the four-phonon share may be too high, and the conductivity too low, since the crystal has stiff bonds, with phonons up to 3679 cm⁻¹, and where such bonds swing, as in a molecular ion, this method can overstate four-phonon scattering. Hydrogen's zero-point motion is large, and its effect on the force constants is left out. In our test, r²SCAN gave LiH 1.5 times its measured conductivity, and NaH 3 times a pressed pellet's.", "A separate calculation of its harmonic spectrum, by frozen waves, found no imaginary mode at its own wavevectors."]}, "run_times": {"this_property": ["Drawing of randomly displaced supercells: 2 s on 4 vCPUs (AMD EPYC).", "r²SCAN single point, 74 runs: from 4 s (96 atoms, 4 k-points) to 14 s (120 atoms, 9 k-points) on 16 vCPUs (AMD EPYC), summing to 11 min.", "r²SCAN DFPT permittivity and Born charges with their ground state (24 atoms, 36 k-points, further k-points of its own for the field's response): 14 s on 16 vCPUs (AMD EPYC).", "phono3py and FourPhonon, phonon Boltzmann transport with three-phonon scattering and randomly sampled four-phonon processes, after a fit of force constants to given forces (24 atoms, 245 three-phonon q-points): 7.5 min on 16 vCPUs (AMD EPYC).", "Together these used 5.1 vCPU-hours."]}}